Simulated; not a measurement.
{"formula": "CaAl2Si2O8", "space_group": "P-1", "property": "relaxed structure and formation energy", "method": {"name": "r²SCAN", "program": "dft", "known_error": "On oxides and halides in our tests, it missed measured formation enthalpies by 0.07 eV per atom and volumes by 1% on average. Its competing phases and elements may have used any of our builds. Put on one zero, their energies agreed within 0.13 meV per atom in nine of ten, but about one magnetic run in fifty ended in another state."}, "notes": ["A learned potential took the relaxation's first steps, and DFT finished it. No distortion of lower symmetry was looked for, except any that an order of spins or orbitals brings, so the crystal may be unstable against one.", "The hull is built from a list of measured and predicted phases of these elements, in the same method. Most of those were relaxed by a learned potential and then loosely by DFT, which in a few left the potential's cell as it was.", "A label such as Ca1 counts that element's sites, in the structure's order.", "The formation energy is relative to fcc Ca, fcc Al, diamond Si and O₂ molecules.", "The relaxed crystal is itself among the listed phases, one from the Materials Project.", "The gap in r²SCAN is typically 20 to 30% too narrow, by our tests."], "values": {"formation_energy_eV_per_atom": -3.242, "energy_above_hull_meV_per_atom": 4, "cohesive_energy_eV_per_atom": 6.42, "band_gap_eV": 5.61, "gap_is_direct": true, "least_direct_gap_eV": 5.61, "density_g_per_cm3": 2.77, "volume_Å3_per_atom": 12.84, "magnetic_order": "none", "dimensions_of_bonding": 3, "is_polar": false, "nearest_neighbours_Å": {"Si–O": 1.59, "Al–O": 1.71, "Ca–O": 2.28}, "neighbours": {"Ca1 and Ca2": "7 O at 2.28 to 2.84 Å [more O from 3.25 Å]", "Al1, Al2, Al3 and Al4": "4 O at 1.71 to 1.78 Å [AlO₄ tetrahedron, angles 98 to 119°]", "Si1, Si2, Si3 and Si4": "4 O at 1.59 to 1.65 Å [SiO₄ tetrahedron, angles 101 to 118°]", "O1, O5, O7, O8 and O15": "1 Si at 1.62 to 1.64 Å, 1 Al at 1.73 to 1.77 Å (Si–O–Al 125 to 144°) and 1 Ca at 2.39 to 2.67 Å", "O2, O4, O9 and O13": "1 Si at 1.63 to 1.64 Å, 1 Al at 1.75 to 1.78 Å (Si–O–Al 121 to 134°) and 1 Ca at 2.28 to 2.38 Å", "O3": "1 Si at 1.65 Å, 1 Al at 1.78 Å (Si–O–Al 136°) and 2 Ca at 2.51 and 2.60 Å", "O6, O10, O11 and O14": "1 Si at 1.59 to 1.60 Å and 1 Al at 1.71 to 1.73 Å (Si–O–Al 131 to 170°)", "O12": "1 Si at 1.62 Å, 1 Al at 1.75 Å (Si–O–Al 127°) and 1 Ca at 2.77 Å", "O16": "1 Si at 1.64 Å, 1 Al at 1.77 Å (Si–O–Al 139°) and 2 Ca at 2.44 and 2.84 Å"}, "shortest_distances_of_other_pairs_Å": {"Al–Si": 2.98, "Ca–Si": 3.09, "Ca–Al": 3.17, "Al–Al": 3.72, "Ca–Ca": 3.96}, "lowest_mixture_of_other_formulas": [{"formula": "Ca3Al2Si3O12", "space_group": "Ia-3d", "share_of_atoms": 0.513, "formation_energy_eV_per_atom": -3.313, "structure_is_from": "the Materials Project"}, {"formula": "Al2SiO5", "space_group": "P-1", "share_of_atoms": 0.41, "formation_energy_eV_per_atom": -3.207, "structure_is_from": "the Materials Project"}, {"formula": "SiO2", "space_group": "P3_221", "share_of_atoms": 0.077, "formation_energy_eV_per_atom": -3.021, "structure_is_from": "the Materials Project"}], "energy_above_that_mixture_meV_per_atom": 4}, "measured": ["The measured melting point is 1823 K (quoted by Kracek, Geological Survey Bulletin 1144-D, 1963).", "Measured: density 2.77 g/cm³ (anorthite, 293 K).", "Measured: density 2.762 g/cm³ (feldspar).", "Measured: formation enthalpy -1013.3 kcal/mol (anorthite, 298 K).", "Measured: formation enthalpy -4234 kJ/mol (anorthite, 298.15 K).", "Measured: formation enthalpy -4227.9 kJ/mol, or -3.3707 eV/atom (298 K).", "Measured: volume 12.87 Å³/atom (diffraction)."], "structure": {"cell": {"a": 8.149, "b": 8.765, "c": 9.474, "alpha": 89.68, "beta": 82.3, "gamma": 84.89}, "sites": [["Ca", "2i", 0.1892, 0.0816, 0.0767], ["Ca", "2i", 0.2677, 0.4224, 0.5], ["Al", "2i", 0.0238, 0.7778, 0.555], ["Al", "2i", 0.1114, 0.7278, 0.0475], ["Al", "2i", 0.3802, 0.4324, 0.8101], ["Al", "2i", 0.4997, 0.0598, 0.3112], ["Si", "2i", 0.0016, 0.4458, 0.2061], ["Si", "2i", 0.1064, 0.07, 0.706], ["Si", "2i", 0.4044, 0.7607, 0.4459], ["Si", "2i", 0.4762, 0.7462, 0.9544], ["O", "2i", 0.0066, 0.0651, 0.331], ["O", "2i", 0.0088, 0.7002, 0.8982], ["O", "2i", 0.026, 0.12, 0.8703], ["O", "2i", 0.0664, 0.3778, 0.3531], ["O", "2i", 0.089, 0.2071, 0.5901], ["O", "2i", 0.1337, 0.5592, 0.1377], ["O", "2i", 0.1828, 0.4658, 0.7539], ["O", "2i", 0.2282, 0.6983, 0.5108], ["O", "2i", 0.2924, 0.8255, 0.0217], ["O", "2i", 0.295, 0.0102, 0.7122], ["O", "2i", 0.3725, 0.9148, 0.3596], ["O", "2i", 0.3955, 0.2802, 0.9289], ["O", "2i", 0.4329, 0.1314, 0.1536], ["O", "2i", 0.4455, 0.5958, 0.8723], ["O", "2i", 0.4748, 0.2154, 0.4325], ["O", "2i", 0.4974, 0.3887, 0.6414]], "relaxed_in": "r²SCAN", "before_relaxation": {"source": "a calculated one from the Materials Project", "space_group": "P-1", "cell": {"a": 8.132, "b": 8.761, "c": 9.444, "alpha": 89.71, "beta": 82.18, "gamma": 84.94}, "sites": [["Ca", "2i", 0.1881, 0.0817, 0.0768], ["Ca", "2i", 0.2695, 0.4238, 0.4976], ["Al", "2i", 0.0224, 0.7782, 0.5552], ["Al", "2i", 0.1121, 0.7278, 0.0474], ["Al", "2i", 0.3799, 0.4326, 0.8097], ["Al", "2i", 0.4992, 0.06, 0.3109], ["Si", "2i", 0.0016, 0.4459, 0.2062], ["Si", "2i", 0.1072, 0.0701, 0.7062], ["Si", "2i", 0.4034, 0.761, 0.4456], ["Si", "2i", 0.4771, 0.7457, 0.9545], ["O", "2i", 0.0061, 0.0649, 0.3305], ["O", "2i", 0.0098, 0.6997, 0.8982], ["O", "2i", 0.0255, 0.1204, 0.8706], ["O", "2i", 0.0672, 0.3773, 0.3526], ["O", "2i", 0.0906, 0.2064, 0.5897], ["O", "2i", 0.1338, 0.5595, 0.1377], ["O", "2i", 0.183, 0.4659, 0.7531], ["O", "2i", 0.2267, 0.6992, 0.5105], ["O", "2i", 0.2934, 0.825, 0.0219], ["O", "2i", 0.2956, 0.0103, 0.7134], ["O", "2i", 0.372, 0.9149, 0.3592], ["O", "2i", 0.3944, 0.2808, 0.9289], ["O", "2i", 0.4319, 0.1323, 0.1541], ["O", "2i", 0.4458, 0.5954, 0.8723], ["O", "2i", 0.4758, 0.2149, 0.4327], ["O", "2i", 0.499, 0.389, 0.6414]]}}, "notes_on_the_results": {"notes": ["Through its 7 O, each Ca shares edges with 1 Ca, 2 Al and 2 Si, and corners with 3 Al and 3 Si. Through their 4 O, Al1 and Al3 each share an edge with 1 Ca, and corners with 2 Ca and 4 Si. Through its 4 O, Al2 shares edges with 2 Ca, and corners with 4 Si. Through its 4 O, Al4 shares corners with 2 Ca and 4 Si. Through its 4 O, each Si shares edges with 0 to 2 Ca, and corners with 0 to 3 Ca and 4 Al.", "Another structure of this formula, one from the Materials Project in space group P-3c1, lies 4 meV per atom below the crystal, which counts as a tie, and has nearly the same volume.", "No moments survive from a start with parallel spins.", "The band gap is direct, at Γ."]}, "run_times": {"relaxation_and_ground_state": ["The learned potential PET-MAD, first guess at the structure, which DFT may not use (52 atoms): 21 s on 4 vCPUs (AMD EPYC).", "r²SCAN single point, 2 runs (52 atoms): 20 s (60 k-points) and 21 s (16 k-points, spin-polarised) on 16 vCPUs (AMD EPYC).", "r²SCAN relaxation (52 atoms, 16 k-points, 5 steps): 14 s on 16 vCPUs (AMD EPYC).", "r²SCAN single point with band energies, 2 runs (52 atoms, 16 k-points): 12 s (bands at 7 k-points) and 46 s (bands at 94 k-points) on 16 vCPUs (AMD EPYC).", "Together these used 32 vCPU-minutes."]}}